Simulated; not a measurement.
{"formula": "Sc3Sb2P", "space_group": "Fddd", "property": "Mössbauer parameters", "of": {"nucleus": "121Sb"}, "method": {"name": "r²SCAN", "program": "dft", "known_error": "In our tests its isomer shifts missed 16 measured ones by 0.5 mm/s on average, and its quadrupole couplings missed 83 measured ones of various elements, three of them Sb's, by 10% in the median."}, "notes": ["The parameters are for atoms at rest. Velocities are for the γ ray of 37.13 keV. The coupling is eQVzz, for the ground level's tabulated quadrupole moment Q of −543 mb (Stone, IAEA, INDC(NDS)-0833, 2021). A site's number counts its element's sites in the structure's order.", "The isomer shift is against InSb, from the density at the nucleus by a straight line that is fitted to the measured shifts of 16 sites. In our tests that line put InSb itself at +0.47 mm/s, and not at zero. How well it ranks similar crystals hasn't been tested.", "Spin–orbit coupling is left out, which can move the gradients at and beside Sb. In our tests it moved some heavy elements' by next to nothing, and Bi's in Bi₂Se₃ by over half."], "caution": "Some of these results are doubtful; see the notes after them.", "structure": {"origin_choice": 2, "cell": {"a": 8.078, "b": 11.402, "c": 24.028}, "sites": [["Sc", "16e", 0.3503, 0.125, 0.125], ["Sc", "32h", 0.1143, 0.3651, 0.2128], ["Sb", "16g", 0.125, 0.125, 0.3773], ["Sb", "16g", 0.125, 0.125, 0.5446], ["P", "16g", 0.125, 0.125, 0.0415]], "relaxed_in": "r²SCAN", "starting_structure": "a calculated one from the Alexandria database"}, "values": {"sites": {"Sb1": {"isomer_shift_mm_per_s": 1.2, "quadrupole_coupling_mm_per_s": 1.35, "Vzz_1e21_V_per_m2": -3.08, "asymmetry": 0.31, "Vzz_axis": "towards a neighbouring Sc"}, "Sb2": {"isomer_shift_mm_per_s": 1.14, "quadrupole_coupling_mm_per_s": 1.17, "Vzz_1e21_V_per_m2": -2.68, "asymmetry": 0.57, "Vzz_axis": "at 43° to its shortest bond (to Sc)"}}, "mean_isomer_shift_mm_per_s": 1.17}, "ground_state": {"method": "r²SCAN", "program": "dft", "energy_above_hull_meV_per_atom": 40, "magnetic_order": "none"}, "notes_on_the_results": {"notes": ["At Sb2, a coarser mesh of k-points changes the quadrupole coupling by 0.06 mm/s.", "By Löwdin's projections, Sb1's valence shell holds 1.60 s and 4.05 p electrons, of which the p orbital along the axis of Vzz holds 1.36 electrons, and the two across it 1.35 each on average; Sb2's valence shell holds 1.61 s and 4.04 p electrons, of which the p orbital along the axis of Vzz holds 1.36 electrons, and the two across it 1.34 each on average. These counts move charge from anions to cations, so they compare only between sites with like neighbours, and to about 0.03 electron. In our tests an imbalance of under 0.2 electron followed the gradient poorly. In a few test crystals an s electron was worth about −19 mm/s of shift, and a p electron +1."]}, "run_times": {"this_property": ["r²SCAN single point with electric field gradients, 2 runs (24 atoms): 25 s (144 k-points) and 55 s (351 k-points) on 16 vCPUs (Intel Xeon).", "r²SCAN single point (24 atoms, 144 k-points): 39 s on 16 vCPUs (Intel Xeon).", "Together these used 32 vCPU-minutes."]}}